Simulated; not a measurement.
{"material": "amorphous Ga₀.₆Si₀.₄O₁.₇ on GaN", "family": "amorphous insulators on GaN and silicon carbide", "design": {"channel": "GaN", "host": "Ga", "guest": "Si", "share": 0.4, "nitrogen": 0}, "what": "band alignment of amorphous Ga₀.₆Si₀.₄O₁.₇ on GaN(0001)", "method": "The line-up is the mean of 10 stacks in r²SCAN, and the insulator's edges are the median of 6 vibrating cells in dielectric-dependent PBE0. All were quenched with the learned potential PET-MAD. The channel's edges are HSE06's, with spin–orbit coupling. The code is our DFT code, but for the channel's lattice and spin–orbit shift and the permittivity, which are VASP's. The interfaces are abrupt, with no interlayer. A stack has a gap if r²SCAN gives it over 0.3 eV at its one k-point. The others are averaged in, and the barriers are unsound if they are the majority. The optical permittivity is from r²SCAN in VASP.", "check_against_measurements": {"summary": "Barriers for holes were compared with 18 photoemission values from three groups, mostly of simple oxides on GaN. A change of insulator within one group's values was 0.63 eV off, against 1.03 eV for predicting no change, but among the metal oxides alone it was hardly better than predicting no change. Barriers for electrons failed the same check (1.6 eV off, no better than no change), and oxynitrides, the interface's own dipole and the other properties are unchecked.", "properties": {"barrier for holes": {"bar": "missed, with an error in a change of 0.63 eV, where 0.5 was allowed and predicting no change gives 1.03", "least_change_taken_as_resolved": "0.65 eV"}}, "failed": {"barrier for electrons": "an error in a change of 1.63 eV, against a bar of 0.50 and 1.60 for predicting no change"}}, "known_limit": "Against 12 measured cases on GaN and SiC, ten of this method's conduction edges were within about 0.8 eV, as often high as low. MgO's was about 3 eV too low, and that of an oxide of Al and Ti 1.5 eV too high. So a change in the barrier for electrons between insulators was no better than predicting none.", "caveats": ["By our own rule, a cell is partly crystallised if its cations' strongest Bragg peak is over half a perfect crystal's. Glassy ones have 0.15 to 0.4 of it, and some lie between.", "The hybrid's gaps of these glasses can miss those of real films by about 2 eV either way. Silica's is 9.9 eV against a measured 8.9 (Afanas'ev and Stesmans, 2000), and MgO's barriers on GaN are 2.3 eV for holes and 0.1 for electrons, against a measured 1.2 and 2.8 (Supardan and colleagues, 2019)."], "against_photoemission": "This very pair wasn't compared. In the check's Ga₂O₃ on GaN, the insulator's conduction edge over the channel's valence edge is 0.38 eV below one group's measured value, and the barrier for holes is within 0.1 eV of one group's measured value. This design may miss by another amount.", "percent_of_stacks_with_a_gap": 90.0, "channel_gap_ev": 3.154, "values": {"electron_barrier_ev": 1.624, "hole_barrier_ev": 1.607, "insulator_gap_ev": 6.386, "density_g_cm3": 3.469, "optical_permittivity": 2.606}, "standard_errors_of_sampling": {"electron_barrier_ev": 0.137, "hole_barrier_ev": 0.134, "insulator_gap_ev": 0.106, "density_g_cm3": 0.038, "optical_permittivity": 0.022}, "partly_crystallised_but_counted_with_the_rest": {"stacks": "0 of 10", "cells_of_the_glass": "0 of 6"}, "definitions": "The barrier for holes is the channel's valence edge less the insulator's, and that for electrons is the insulator's conduction edge less the channel's. By our own rule, the glass's valence edge passes over one filled level for every 20 anions, which in oxides usually puts it 0.2 to 0.7 eV under the highest, and with nitrogen can put it further. Its conduction edge passes over up to as many empty levels that are spread over fewer than ten atoms.", "run_times": ["r²SCAN and HSE06 on the channel's crystal in our DFT code (4 atoms): 11 s on 16 vCPUs (Intel Xeon).", "melt, quench and vibrations of the glass with PET-MAD, 6 runs (116 atoms): 2,761 to 3,453 s each on 4 vCPUs (AMD EPYC).", "r²SCAN relaxation of the glass in our DFT code, 6 runs (116 atoms): 217 to 787 s each on 16 vCPUs (AMD EPYC, Intel Xeon).", "levels of the glass in our DFT code, once with HSE06 and twice with dielectric-dependent PBE0, 6 runs (116 atoms): 516 to 884 s each on 16 vCPUs (AMD EPYC, Intel Xeon).", "melt and quench of the insulator on the channel with PET-MAD, 10 runs (304 atoms): 851 to 1,774 s each on 16 vCPUs (AMD EPYC, Intel Xeon).", "r²SCAN relaxation of the stack in our DFT code, 10 runs (394 atoms): 406 to 622 s each on 16 vCPUs (AMD EPYC, Intel Xeon)."]}